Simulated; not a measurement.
{"material": "amorphous SiO₂/largely crystalline HfO₂ with an oxide layer of 75% Ge and 25% Ti", "family": "dipole layers between amorphous silica and largely crystalline hafnia", "design": {"dopant": "Ge", "codopant": "Ti", "share": 25}, "added_cations_1e14_per_cm2": {"Ge": 5.44, "Ti": 1.81}, "method": "Learned potentials made this structure. NEP89 quenched the two films, and PET-MAD relaxed them, and then, with every mass set to 25 u, melted the middle of the stack at 5000 K, held it at 3200 K for 4.5 ps, cooled it to 1400 K in 9 ps and then to 100 K, and relaxed it. r²SCAN at 500 eV (PAW, Γ point, dipole correction) then relaxed it for up to 12 steps, towards 0.12 eV/Å. Atoms tagged 0 stayed where the potentials put them, and those tagged 2 moved as one body. The undoped stacks' and crystalline oxides' values were calculated beforehand in the DFT code, with the same PAW files. A threshold shift is the vacuum step of a blank, which is the same stack with a layer of HfO₂, less this stack's.", "check_against_measurements": "This method missed its check: for six elements, differences between mean shifts were 0.32 V off, where 0.25 was allowed and predicting no change gives 0.44. That supports a large change's direction, and not its size. The other quantities are unchecked. No measured shift was compared for Ge. Measured with Ti alone, in other stacks: about +0.25 V for 1 nm of its oxide (Maeng et al., Applied Physics Letters 96, 082905, 2010).", "limits": "There is no silicon channel, gate metal or fixed charge, and the layer was put at the interface by hand. The potentials have no explicit long-range electrostatics. PET-MAD's energies favour large dipoles more than r²SCAN's do, so it probably exaggerates differences between layers. The slab's free faces can set its gap. The melt's height is fixed by an assumed volume for each oxide, which the added thickness mostly repeats.", "note": "This is one small glass. Its step scatters from glass to glass by 0.6 to 1.2 V, depending on the layer, so only the mean of many is a prediction. A state's shares are as the DFT code divides it among the atoms, and another division would give other shares.", "zero_of_the_shifts": "The blank only adds HfO₂ to HfO₂, which should shift nothing, yet its vacuum step lies 0.26 ± 0.05 V from that of the stack with no layer, for an unknown cause. So the zero of these shifts is unsure by about that much, and those from the blank were mostly more negative than the measured ones. This layer's mean shift is negative from the blank and positive from the stack with no layer, so the calculation doesn't show which way it moves a threshold.", "threshold_shift_of_all_cells_V": {"mean": -0.03, "standard_error": 0.064, "cells": 124, "mean_from_the_stack_with_no_layer": 0.237}, "r2SCAN": {"vacuum_step_hafnia_less_silica_eV": -3.67, "slab_gap_eV": 0.795, "highest_filled_state_shares": {"Si": 0.06, "O": 0.94, "Hf": 0.0, "Ge": 0.0, "Ti": 0.0}, "lowest_empty_state_shares": {"Si": 0.0, "O": 0.23, "Hf": 0.07, "Ge": 0.02, "Ti": 0.69}, "threshold_shift_V": 1.829, "largest_force_left_eV_per_angstrom": 0.109, "dopants": {"Ge": {"effective_coordination_number": 3.97, "oxygen_bond_angstrom": 1.75, "share_of_its_oxygens_on_Si": 0.32, "share_of_its_oxygens_on_Hf": 0.5}, "Ti": {"effective_coordination_number": 4.23, "oxygen_bond_angstrom": 1.844, "share_of_its_oxygens_on_Si": 0.11, "share_of_its_oxygens_on_Hf": 0.67}}, "Si_O_Si_bridges": 41, "oxygens_on_one_Si": 14, "O_O_bonds": 0}, "structure_from_the_learned_potentials": {"cell_angstrom": [10.5, 10.5, 29.0], "elements": "Si O O O O Si Si O O O Si O Si O O Si Si O Si Si O O O O O O O Si O O Si O O O O O O O Si O Si Si O O Si O Si O O O O Si O O O O Si O O O Si O O Si O O Si O O Si Si Si O O O O Hf O O Hf Hf O O O O O Hf O O O O O Hf O O O Hf O O O O O O Hf O O Hf Hf Hf O O O O O Hf O O Hf Hf Hf O O Hf O O Hf O O O O Hf Hf O O Hf O Hf O Hf Hf O Hf Hf O O O O Ge Ge O O O Ge O Ge Ti O Ti O O Ge O O O O Ge O O", "tags": "111110100100100011010101010011010011110010011010100100100001111001011011112111211211121112121122212211112122121221111112222221212122112222122222111111111111111111111111", "positions_angstrom": [[6.435, 4.909, 11.044], [4.078, 6.381, 9.092], [9.47, 4.378, 9.721], [7.114, 0.28, 12.64], [6.149, 6.44, 10.656], [1.683, 9.349, 5.798], [9.576, 6.095, 9.448], [3.358, 4.165, 8.394], [4.925, 0.256, 5.556], [9.268, 6.966, 10.795], [9.61, 0.079, 5.983], [5.833, 0.377, 8.023], [2.225, 0.948, 10.628], [0.012, 7.313, 8.675], [5.95, 8.423, 5.226], [5.747, 9.278, 8.293], [8.324, 3.171, 9.657], [1.32, 1.839, 11.662], [7.364, 8.308, 6.071], [7.568, 4.302, 13.71], [2.105, 6.207, 7.642], [6.802, 3.168, 16.892], [8.967, 1.576, 5.805], [7.572, 4.967, 12.224], [4.511, 8.769, 7.347], [5.438, 8.741, 9.765], [7.072, 8.589, 7.654], [4.584, 9.181, 5.753], [8.372, 2.121, 10.946], [2.896, 8.575, 13.489], [1.116, 0.447, 8.103], [2.806, 10.28, 11.605], [8.209, 4.13, 6.495], [3.106, 8.949, 5.075], [10.388, 6.632, 13.089], [3.51, 3.736, 16.44], [7.671, 2.696, 13.483], [8.443, 8.393, 12.875], [8.014, 2.541, 6.727], [8.266, 6.064, 8.395], [9.759, 7.745, 12.104], [0.682, 6.831, 7.27], [0.907, 7.991, 6.192], [0.266, 2.497, 20.256], [4.846, 7.265, 10.141], [1.533, 2.036, 8.088], [8.165, 1.539, 12.452], [8.243, 2.182, 8.299], [3.518, 3.422, 13.9], [2.145, 10.183, 7.11], [6.48, 2.259, 6.319], [1.848, 9.492, 12.644], [10.131, 0.107, 7.54], [10.202, 5.732, 6.614], [5.063, 4.28, 11.701], [7.892, 6.78, 5.901], [8.597, 5.654, 6.845], [3.987, 2.076, 7.128], [8.492, 9.428, 5.663], [9.622, 1.043, 12.973], [3.784, 2.603, 15.277], [1.579, 5.422, 10.095], [6.886, 3.942, 9.843], [5.31, 1.259, 6.76], [0.48, 10.253, 5.104], [3.321, 1.811, 9.803], [3.064, 2.584, 8.326], [1.254, 0.075, 9.657], [3.708, 7.513, 11.274], [2.675, 5.5, 8.961], [4.054, 7.64, 12.815], [0.638, 1.574, 13.096], [1.713, 0.439, 17.98], [8.72, 4.903, 14.663], [1.962, 9.275, 22.111], [7.231, 0.319, 20.307], [5.422, 6.853, 19.858], [3.936, 7.13, 16.06], [8.961, 9.275, 22.11], [9.981, 6.433, 14.918], [3.585, 4.346, 18.439], [3.713, 8.949, 23.924], [0.182, 7.9, 19.907], [8.224, 6.146, 17.97], [2.291, 5.902, 18.129], [1.958, 1.302, 21.91], [1.955, 10.179, 16.036], [0.256, 5.391, 20.136], [1.53, 3.429, 18.162], [5.461, 4.023, 22.11], [10.068, 2.528, 16.428], [8.962, 4.027, 22.113], [2.076, 7.016, 19.807], [0.447, 0.011, 20.264], [3.711, 1.256, 23.864], [0.21, 6.508, 23.874], [3.713, 10.388, 22.393], [7.309, 5.411, 20.274], [7.212, 6.507, 23.869], [1.963, 4.027, 22.108], [8.574, 7.648, 15.608], [9.075, 3.586, 18.728], [3.674, 0.209, 20.271], [5.422, 1.181, 19.761], [0.214, 3.697, 23.923], [7.916, 0.739, 15.751], [5.461, 7.802, 23.5], [0.211, 10.39, 22.394], [7.193, 4.364, 18.432], [7.21, 3.697, 23.925], [10.415, 10.087, 16.366], [0.211, 8.95, 23.923], [8.959, 1.303, 21.913], [3.809, 7.946, 19.776], [1.187, 3.394, 15.887], [6.124, 7.99, 17.402], [0.988, 5.414, 15.884], [8.647, 1.771, 19.935], [8.734, 7.035, 19.887], [8.961, 7.803, 23.5], [8.963, 6.554, 21.916], [3.713, 6.507, 23.872], [5.461, 2.551, 23.499], [5.459, 1.302, 21.913], [0.211, 1.257, 23.866], [2.052, 1.362, 19.745], [7.21, 8.948, 23.924], [6.356, 9.189, 15.054], [5.459, 6.55, 21.916], [8.857, 8.556, 18.279], [8.962, 2.552, 23.499], [1.961, 7.804, 23.503], [7.038, 7.963, 20.065], [3.588, 5.376, 20.27], [0.212, 5.142, 22.4], [5.462, 9.273, 22.107], [3.712, 5.14, 22.398], [7.212, 1.256, 23.87], [0.155, 9.501, 18.572], [7.212, 5.139, 22.398], [1.96, 6.554, 21.919], [1.962, 2.552, 23.495], [7.213, 10.39, 22.396], [3.711, 3.698, 23.923], [1.387, 0.165, 13.781], [0.498, 8.848, 12.018], [6.08, 4.608, 14.355], [4.64, 4.642, 13.338], [9.377, 0.968, 16.598], [3.914, 6.201, 13.542], [2.466, 1.67, 15.642], [9.224, 0.723, 18.346], [0.216, 3.906, 19.235], [6.848, 2.752, 19.67], [5.05, 8.504, 16.06], [2.161, 7.006, 16.514], [5.082, 1.712, 15.143], [6.386, 1.516, 16.387], [5.554, 8.257, 12.832], [5.376, 5.332, 18.365], [6.942, 9.178, 13.341], [1.139, 7.972, 15.406], [3.848, 9.738, 16.215], [5.74, 0.726, 17.85], [3.803, 2.585, 19.374], [7.844, 7.707, 17.137], [0.752, 2.866, 14.031], [1.72, 8.333, 17.834]]}, "structure_after_r2SCAN": {"cell_angstrom": [10.5, 10.5, 29.0], "elements": "Si O O O O Si Si O O O Si O Si O O Si Si O Si Si O O O O O O O Si O O Si O O O O O O O Si O Si Si O O Si O Si O O O O Si O O O O Si O O O Si O O Si O O Si O O Si Si Si O O O O Hf O O Hf Hf O O O O O Hf O O O O O Hf O O O Hf O O O O O O Hf O O Hf Hf Hf O O O O O Hf O O Hf Hf Hf O O Hf O O Hf O O O O Hf Hf O O Hf O Hf O Hf Hf O Hf Hf O O O O Ge Ge O O O Ge O Ge Ti O Ti O O Ge O O O O Ge O O", "tags": "111110100100100011010101010011010011110010011010100100100001111001011011112111211211121112121122212211112122121221111112222221212122112222122222111111111111111111111111", "positions_angstrom": [[6.584, 4.883, 11.145], [4.08, 6.367, 9.154], [9.509, 4.333, 9.688], [7.438, 0.204, 12.732], [6.238, 6.374, 10.672], [1.683, 9.349, 5.798], [9.667, 6.041, 9.435], [3.358, 4.165, 8.394], [4.925, 0.256, 5.556], [9.465, 6.836, 10.872], [9.61, 0.079, 5.983], [5.833, 0.377, 8.023], [2.344, 0.898, 10.603], [0.012, 7.313, 8.675], [5.95, 8.423, 5.226], [5.747, 9.278, 8.293], [8.402, 3.116, 9.669], [1.556, 1.798, 11.719], [7.364, 8.308, 6.071], [7.894, 4.26, 13.73], [2.105, 6.207, 7.642], [7.419, 2.924, 17.061], [8.967, 1.576, 5.805], [7.767, 4.997, 12.289], [4.511, 8.769, 7.347], [5.464, 8.694, 9.765], [7.072, 8.589, 7.654], [4.584, 9.181, 5.753], [8.581, 2.041, 10.943], [3.168, 8.606, 13.542], [1.116, 0.447, 8.103], [2.985, 10.214, 11.532], [8.209, 4.13, 6.495], [3.106, 8.949, 5.075], [10.783, 6.6, 13.155], [4.203, 3.382, 16.726], [7.918, 2.662, 13.47], [8.751, 8.27, 12.944], [8.014, 2.541, 6.727], [8.266, 6.064, 8.395], [10.045, 7.628, 12.129], [0.682, 6.831, 7.27], [0.907, 7.991, 6.192], [0.875, 2.168, 20.461], [4.929, 7.206, 10.167], [1.533, 2.036, 8.088], [8.434, 1.491, 12.461], [8.243, 2.182, 8.299], [3.933, 3.424, 14.238], [2.145, 10.183, 7.11], [6.48, 2.259, 6.319], [2.094, 9.436, 12.626], [10.131, 0.107, 7.54], [10.202, 5.732, 6.614], [5.27, 4.277, 11.941], [7.892, 6.78, 5.901], [8.597, 5.654, 6.845], [3.987, 2.076, 7.128], [8.492, 9.428, 5.663], [9.89, 1.058, 13.036], [4.367, 2.402, 15.437], [1.517, 5.429, 10.034], [6.961, 3.834, 9.997], [5.31, 1.259, 6.76], [0.48, 10.253, 5.104], [3.394, 1.787, 9.767], [3.064, 2.584, 8.326], [1.3, 0.079, 9.667], [3.894, 7.393, 11.414], [2.675, 5.5, 8.961], [4.344, 7.65, 12.904], [0.926, 1.499, 13.161], [2.348, 0.065, 18.124], [9.15, 4.764, 14.624], [2.576, 8.965, 22.312], [7.838, 0.031, 20.502], [5.993, 6.543, 20.067], [4.523, 6.851, 16.364], [9.574, 8.965, 22.311], [10.501, 6.154, 14.952], [4.192, 4.026, 18.658], [4.326, 8.639, 24.125], [0.741, 7.593, 20.149], [8.796, 5.877, 18.151], [2.876, 5.528, 18.314], [2.572, 0.992, 22.111], [2.498, 9.916, 16.014], [0.914, 5.05, 20.345], [2.142, 3.072, 18.354], [6.075, 3.713, 22.311], [10.674, 2.242, 16.604], [9.576, 3.717, 22.314], [2.632, 6.676, 19.975], [1.085, -0.318, 20.448], [4.325, 0.946, 24.065], [0.824, 6.198, 24.076], [4.327, 10.078, 22.594], [7.926, 5.112, 20.482], [7.825, 6.197, 24.07], [2.576, 3.716, 22.309], [9.248, 7.393, 15.809], [9.687, 3.311, 18.947], [4.294, -0.106, 20.467], [6.026, 0.884, 19.942], [0.828, 3.387, 24.124], [8.472, 0.469, 15.974], [6.075, 7.492, 23.701], [0.824, 10.08, 22.595], [7.797, 4.084, 18.631], [7.824, 3.387, 24.126], [11.005, 9.824, 16.54], [0.824, 8.64, 24.124], [9.573, 0.993, 22.114], [4.376, 7.614, 19.993], [1.748, 3.142, 15.978], [6.743, 7.782, 17.535], [1.534, 5.175, 15.977], [9.253, 1.483, 20.135], [9.31, 6.759, 20.087], [9.574, 7.493, 23.702], [9.576, 6.244, 22.117], [4.326, 6.196, 24.073], [6.074, 2.241, 23.7], [6.073, 0.992, 22.114], [0.825, 0.946, 24.067], [2.667, 1.012, 19.888], [7.823, 8.638, 24.125], [6.876, 8.85, 15.121], [6.073, 6.24, 22.117], [9.456, 8.279, 18.476], [9.575, 2.241, 23.7], [2.574, 7.494, 23.705], [7.611, 7.667, 20.27], [4.205, 5.062, 20.486], [0.825, 4.832, 22.602], [6.076, 8.963, 22.309], [4.326, 4.83, 22.6], [7.826, 0.946, 24.072], [0.777, 9.185, 18.756], [7.826, 4.829, 22.599], [2.574, 6.244, 22.12], [2.575, 2.242, 23.697], [7.826, 10.08, 22.598], [4.325, 3.388, 24.125], [1.649, 0.081, 13.8], [0.751, 8.768, 12.027], [6.487, 4.604, 14.532], [5.0, 4.679, 13.593], [9.954, 0.692, 16.796], [4.329, 6.276, 13.781], [3.029, 1.446, 15.691], [9.838, 0.45, 18.545], [0.847, 3.571, 19.429], [7.451, 2.458, 19.854], [5.619, 8.24, 16.211], [2.733, 6.712, 16.72], [5.665, 1.531, 15.225], [6.939, 1.302, 16.529], [5.783, 8.375, 12.829], [5.982, 5.032, 18.584], [7.275, 9.082, 13.373], [1.844, 7.809, 15.623], [4.381, 9.461, 16.29], [6.281, 0.522, 18.001], [4.4, 2.273, 19.617], [8.454, 7.447, 17.31], [1.165, 2.73, 14.166], [2.264, 7.893, 18.139]]}, "run_times": ["melt and quench of 2 cells with the learned potential PET-MAD, 64 runs (168 atoms): 2,478 to 6,967 s each on 4 vCPUs (AMD EPYC, Intel Xeon).", "r²SCAN relaxation, 127 runs (168 atoms): 91 to 1,007 s each on 16 vCPUs (AMD EPYC, Intel Xeon).", "HSE06 single point, 4 runs (168 atoms): 656 to 1,028 s each on 16 vCPUs (AMD EPYC, Intel Xeon)."]}